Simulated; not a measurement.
{"formula": "C18H26N4O12Zn", "space_group": "P-1", "property": "electric field gradients and quadrupole couplings", "method": {"name": "r²SCAN+rVV10", "program": "dft", "known_error": "In our tests on 74 crystals, 83 quadrupole couplings of various elements lay typically 10% from the measured ones, and within 25% four times in five, though small ones can be far off."}, "notes": ["The gradients are for atoms at rest. Vzz is the tensor's principal value of largest size. A coupling is the size of eQVzz/h, for the isotope's tabulated quadrupole moment Q (Stone, IAEA, INDC(NDS)-0833, 2021). A site's number counts its element's sites in the structure's order.", "Our tests had no ²H, and no ¹⁴N in a molecule. Where water or a CH₃, NH₃ or NH₄ group turns, a measured coupling is an average, and can be far smaller.", "The remaining notes are on the crystal's structure and ground state.", "The gap in r²SCAN+rVV10 is typically 20 to 30% too narrow, by our tests."], "caution": "Some of these results are doubtful; see the notes after them.", "values": {"sites": {"N1": {"Vzz_1e21_V_per_m2": -2.83, "asymmetry": 0.59, "Vzz_axis": "at 52° to the line to its nearest atom, an H", "isotope": "14N", "quadrupole_coupling_size_MHz": 1.4, "highest_NQR_line_MHz": 1.25}, "N2": {"Vzz_1e21_V_per_m2": -6.92, "asymmetry": 0.18, "Vzz_axis": "at 59° to its shortest bond (to C)", "isotope": "14N", "quadrupole_coupling_size_MHz": 3.42, "highest_NQR_line_MHz": 2.72}, "H1": {"Vzz_1e21_V_per_m2": 3.61, "asymmetry": 0.13, "isotope": "2H", "quadrupole_coupling_size_MHz": 0.249, "highest_NQR_line_MHz": 0.195}, "H2": {"Vzz_1e21_V_per_m2": 2.73, "asymmetry": 0.05, "isotope": "2H", "quadrupole_coupling_size_MHz": 0.189, "highest_NQR_line_MHz": 0.144}, "H3": {"Vzz_1e21_V_per_m2": 2.57, "asymmetry": 0.0, "isotope": "2H", "quadrupole_coupling_size_MHz": 0.178, "highest_NQR_line_MHz": 0.133}, "H4": {"Vzz_1e21_V_per_m2": 2.61, "asymmetry": 0.06, "isotope": "2H", "quadrupole_coupling_size_MHz": 0.18, "highest_NQR_line_MHz": 0.138}, "H5": {"Vzz_1e21_V_per_m2": 2.9, "asymmetry": 0.06, "isotope": "2H", "quadrupole_coupling_size_MHz": 0.201, "highest_NQR_line_MHz": 0.154}, "H6": {"Vzz_1e21_V_per_m2": 3.51, "asymmetry": 0.14, "isotope": "2H", "quadrupole_coupling_size_MHz": 0.243, "highest_NQR_line_MHz": 0.191}, "H7": {"Vzz_1e21_V_per_m2": 2.78, "asymmetry": 0.06, "isotope": "2H", "quadrupole_coupling_size_MHz": 0.192, "highest_NQR_line_MHz": 0.147}, "H8": {"Vzz_1e21_V_per_m2": 2.7, "asymmetry": 0.09, "isotope": "2H", "quadrupole_coupling_size_MHz": 0.186, "highest_NQR_line_MHz": 0.144}, "H9": {"Vzz_1e21_V_per_m2": 2.56, "asymmetry": 0.06, "isotope": "2H", "quadrupole_coupling_size_MHz": 0.177, "highest_NQR_line_MHz": 0.135}, "H10": {"Vzz_1e21_V_per_m2": 1.9, "asymmetry": 0.04, "isotope": "2H", "quadrupole_coupling_size_MHz": 0.131, "highest_NQR_line_MHz": 0.1}, "H11": {"Vzz_1e21_V_per_m2": 3.57, "asymmetry": 0.12, "isotope": "2H", "quadrupole_coupling_size_MHz": 0.247, "highest_NQR_line_MHz": 0.193}, "H12": {"Vzz_1e21_V_per_m2": 3.25, "asymmetry": 0.12, "isotope": "2H", "quadrupole_coupling_size_MHz": 0.224, "highest_NQR_line_MHz": 0.175}, "H13": {"Vzz_1e21_V_per_m2": 2.81, "asymmetry": 0.05, "isotope": "2H", "quadrupole_coupling_size_MHz": 0.194, "highest_NQR_line_MHz": 0.148}, "Zn": {"Vzz_1e21_V_per_m2": 9.08, "asymmetry": 0.78, "isotope": "67Zn", "quadrupole_coupling_size_MHz": 26.8, "highest_NQR_line_MHz": 7.35}, "C1": {"Vzz_1e21_V_per_m2": 3.67, "asymmetry": 0.34}, "C2": {"Vzz_1e21_V_per_m2": 3.72, "asymmetry": 0.16}, "C3": {"Vzz_1e21_V_per_m2": 3.87, "asymmetry": 0.44}, "C4": {"Vzz_1e21_V_per_m2": 3.4, "asymmetry": 0.16}, "C5": {"Vzz_1e21_V_per_m2": 3.02, "asymmetry": 0.84}, "C6": {"Vzz_1e21_V_per_m2": 2.97, "asymmetry": 0.14}, "C7": {"Vzz_1e21_V_per_m2": 3.35, "asymmetry": 0.34}, "C8": {"Vzz_1e21_V_per_m2": 2.07, "asymmetry": 0.9}, "C9": {"Vzz_1e21_V_per_m2": 3.56, "asymmetry": 0.12}, "O1": {"Vzz_1e21_V_per_m2": -11.2, "asymmetry": 0.7, "isotope": "17O", "quadrupole_coupling_size_MHz": 6.95, "highest_NQR_line_MHz": 1.93}, "O2": {"Vzz_1e21_V_per_m2": -12.6, "asymmetry": 0.61, "isotope": "17O", "quadrupole_coupling_size_MHz": 7.77, "highest_NQR_line_MHz": 2.19}, "O3": {"Vzz_1e21_V_per_m2": -14.0, "asymmetry": 0.77, "isotope": "17O", "quadrupole_coupling_size_MHz": 8.69, "highest_NQR_line_MHz": 2.39}, "O4": {"Vzz_1e21_V_per_m2": 10.2, "asymmetry": 0.81, "isotope": "17O", "quadrupole_coupling_size_MHz": 6.31, "highest_NQR_line_MHz": 1.72}, "O5": {"Vzz_1e21_V_per_m2": -13.3, "asymmetry": 0.8, "isotope": "17O", "quadrupole_coupling_size_MHz": 8.2, "highest_NQR_line_MHz": 2.24}, "O6": {"Vzz_1e21_V_per_m2": -14.1, "asymmetry": 0.2, "isotope": "17O", "quadrupole_coupling_size_MHz": 8.74, "highest_NQR_line_MHz": 2.6}}}, "structure": {"cell": {"a": 6.577, "b": 8.204, "c": 10.206, "alpha": 78.91, "beta": 80.72, "gamma": 72}, "sites": [["N", "2i", 0.1717, 0.8733, 0.567], ["N", "2i", 0.288, 0.8209, 0.0326], ["H", "2i", 0.0607, 0.4959, 0.6881], ["H", "2i", 0.0676, 0.6914, 0.4939], ["H", "2i", 0.0968, 0.8503, 0.6635], ["H", "2i", 0.1561, 0.8467, 0.3704], ["H", "2i", 0.1392, 0.4768, 0.9383], ["H", "2i", 0.1766, 0.2967, 0.7231], ["H", "2i", 0.1913, 0.674, 0.2049], ["H", "2i", 0.2476, 0.0894, 0.6052], ["H", "2i", 0.2565, 0.0738, 0.4335], ["H", "2i", 0.3326, 0.7941, 0.5664], ["H", "2i", 0.3321, 0.3362, 0.3634], ["H", "2i", 0.3354, 0.3707, 0.5086], ["H", "2i", 0.4383, 0.5189, 0.7656], ["Zn", "1a", 0, 0, 0], ["C", "2i", 0.0632, 0.8271, 0.4679], ["C", "2i", 0.1613, 0.2413, 0.1638], ["C", "2i", 0.1666, 0.0594, 0.5323], ["C", "2i", 0.301, 0.3926, 0.9481], ["C", "2i", 0.3276, 0.6905, 0.1338], ["C", "2i", 0.3422, 0.2584, 0.056], ["C", "2i", 0.3869, 0.0033, 0.8314], ["C", "2i", 0.4478, 0.8482, 0.9393], ["C", "2i", 0.4662, 0.4186, 0.8519], ["O", "2i", 0.0342, 0.1603, 0.1498], ["O", "2i", 0.1385, 0.3252, 0.259], ["O", "2i", 0.1513, 0.394, 0.6496], ["O", "2i", 0.1911, 0.0977, 0.8429], ["O", "2i", 0.4261, 0.3481, 0.4237], ["O", "2i", 0.4736, 0.9699, 0.2598]], "relaxed_in": "r²SCAN+rVV10", "starting_structure": "a measured one from the Crystallography Open Database"}, "ground_state": {"method": "r²SCAN+rVV10", "program": "dft", "energy_above_hull_meV_per_atom": 141, "magnetic_order": "none"}, "notes_on_the_results": {"notes": ["By Löwdin's projections, N1's p orbital along the axis of Vzz holds 1.43 electrons, and the two across it 1.27 each on average; N2's p orbital along the axis of Vzz holds 1.58 electrons, and the two across it 1.19 each on average. These counts move charge from anions to cations, so they compare only between sites with like neighbours, and to about 0.03 electron. In our tests such counts followed large changes of a gradient, but not always those of about 10%.", "Where the asymmetry is near 1, Vzz's sign and axis say little."]}, "run_times": {"this_property": ["r²SCAN+rVV10 single point with electric field gradients (61 atoms, 90 k-points): 30 s on 16 vCPUs (AMD EPYC).", "r²SCAN+rVV10 single point (61 atoms, 90 k-points): 43 s on 16 vCPUs (AMD EPYC).", "Together these used 19 vCPU-minutes."]}}